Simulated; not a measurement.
{"formula": "TaO2F", "space_group": "Imma", "property": "refractive index and optical absorption", "method": {"name": "r²SCAN by independent particles, moved to HSE06's gap, without excitons, local fields, phonons or spin–orbit coupling", "program": "dft", "known_error": "In our tests on 54 crystals with direct gaps over 1.2 eV, it missed the refractive index measured below the gap by 3% on average, while Abbe numbers were about a quarter too high, and absorption near the edge was often only half the measured."}, "notes": ["The onsets share the error of HSE06's gap. In our tests on 35 oxides of early transition metals to which it gave over 4 eV, HSE06's gap was always wider than the measured one, mostly an edge of absorption, by 1.0 eV on average.", "The remaining notes are on the crystal's structure and ground state.", "In a wide-gap oxide of Ti, V, Nb, Ta, Mo or W, the gap in r²SCAN is typically 0 to 15% below the measured edge of absorption, by our tests.", "With spin–orbit coupling a gap in r²SCAN is usually too narrow, so it needn't be nearer the real one than the gap without."], "caution": "Some of these results are doubtful; see the notes after them.", "structure": {"cell": {"a": 5.615, "b": 7.666, "c": 5.637}, "sites": [["Ta", "4e", 0, 0.25, 0.0288], ["O", "4a", 0, 0, 0], ["O", "4c", 0.25, 0.25, 0.25], ["F", "4d", 0.25, 0.25, 0.75]], "relaxed_in": "r²SCAN", "starting_structure": "a calculated one from the Open Quantum Materials Database"}, "values": {"refractive_index_at_long_wavelengths": 1.89, "electronic_permittivity": 3.59, "refractive_index_at_589_nm": 1.95, "refractive_index_at_589_nm_by_polarisation": {"along a": 1.91, "along b": 2.11, "along c": 1.81}, "birefringence_at_long_wavelengths": 0.267, "birefringence_at_589_nm": 0.301, "abbe_number": 23, "onset_of_direct_absorption_at_1_per_μm_eV": 4.26, "onset_above_band_gap_eV": 0.17, "onset_of_direct_absorption_at_10_per_μm_eV": 4.83, "direct_absorption_at_589_nm_per_μm": 0, "efficiency_of_an_ideal_solar_cell_0.5_μm_thick_by_direct_absorption_percent": 0.0}, "ground_state": {"method": "r²SCAN", "program": "dft", "energy_above_hull_meV_per_atom": 38, "magnetic_order": "none"}, "notes_on_the_results": {"notes": ["Every transition is moved up by 1.06 eV, which makes the least direct gap 4.09 eV, as in HSE06. That is also its band gap.", "The transition across r²SCAN's least direct gap, at Γ, is weak: its Kane energy 2|p|²/m is 0.01 eV, as a mean over polarisations (0.00 along a, 0.04 along b and 0.00 along c). That is summed over the 2 transitions within about 0.03 eV of the lowest. The first transition at that point whose mean Kane energy is 1 eV or more lies 0.18 eV higher.", "Some polarisation reaches 1 per μm at 4.25 eV, and at 4.62 eV all of them do, a spread of 0.37 eV. By axis, it is first reached at 4.26 eV along a, 4.62 eV along b and 4.25 eV along c.", "Up to 11 eV, the mean ε₂, smoothed, has peaks of 3.8 at 5.2 eV, 3.4 at 7.6 eV and 3.2 at 8.8 eV.", "Spin–orbit coupling, which is left out, narrows the least direct gap by 0.12 eV, and may move the onsets by as much.", "The remaining notes are on the crystal's structure and ground state.", "The crystal lies 38 meV per atom above another structure of this formula, one from our own calculations in space group P3_121."]}, "run_times": {"this_property": ["HSE06 single point with band energies (8 atoms, 48 k-points, bands at 6 k-points): 8 s on 16 vCPUs (AMD EPYC).", "r²SCAN single point with independent-particle optics, 2 runs (8 atoms, 5×5×5 k-mesh): 8 s (1 k-point for the optics, 24 empty bands) and 74 s (36 empty bands) on 4 vCPUs (AMD EPYC).", "Together these used 7.6 vCPU-minutes."]}}